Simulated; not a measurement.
{"material": "amorphous Zn₅₂Ga₄₈ oxide", "family": "amorphous oxide semiconductors", "design": {"base": "Zn", "second": "Ga", "second_percent": 48, "third": null, "third_percent": 0, "fourth": null, "fourth_percent": 0}, "nominal_atomic_percent": {"Ga": 21.43, "O": 55.36, "Zn": 23.21}, "method": "The learned potential PET-MAD-S 1.6 cooled 6 melts of about 103 atoms (starting temperature 2900 to 3300 K) at 63 to 72 K/ps, with its pressure corrected to DFT's, to 45% of their starting temperature, and then to 300 K in a few ps. r²SCAN+rVV10 then relaxed each glass's atoms and volume at 0 K. Springs kept the hot anions from pairing. So fast a quench leaves more disorder than a real glass has, and the composition may really crystallise or unmix. VASP then calculated the cells in r²SCAN+rVV10 at one k-point, without spin. A cell counts as relaxed if no force is over 0.15 eV/Å. A learned potential proposes how the ions follow a strain or a field, and directions in which it slides are pinned. That can leave one cell's modulus a fifth too high. The moduli are Voigt's averages, an upper bound. Neighbours are counted within 1.32 times the cation's usual distance to its three nearest anions, and their means are over the cations. The mean bond length averages each kind of bond's median. The formation energy is from the elements' crystals and molecules, whose runs had their own cutoff and k-meshes, with no correction. The electrons' responses are plain r²SCAN's. ε∞ is from our DFT code, by perturbation theory on a 3×3×3 mesh, with the cells as VASP had relaxed them. The ions' part of κ is VASP's, with Born charges from a finite field at one k-point. The spectrum is VASP's, of independent electrons on a 3×3×3 mesh, with the empty bands raised by HSE06's shift. Tauc's line is fitted where α is 30,000 to 200,000 per cm, and no gap is given where it ends well below the cells' lowest transitions. The index is at 633 nm, from our DFT code's ε∞, with that spectrum's dispersion.", "check_against_measurements": {"summary": "Against measurements on dense films and bulk glasses of oxides and oxynitrides, this method's mean error, and its root-mean-square error in a change, were: density 1% low and 5% (45 cases); Young's modulus 18% low and 21% (29 cases); index 1% high and 3% (34 cases); dielectric constant κ 3% low and 37% (76 cases); Tauc gap 13% low and 23% (31 cases, and 1 with no value). Over amorphous materials of all sorts, they were 1% high and 2% for 50 bond lengths, and 1% high and 13% for 53 coordination numbers. No formation energy or thermal conductivity was compared. Those cases had ε∞ from VASP's finite field at one k-point, so the index and κ with our DFT code's ε∞ haven't been compared with measurements.", "properties": {"density": {"bar": "met", "least_change_taken_as_resolved": "12%"}, "Young's modulus": {"bar": "missed, with an error in a change of 21% (23% among films), against a bar of 11% and 64% for predicting no change", "least_change_taken_as_resolved": "26%"}, "refractive index": {"bar": "missed, with an error in a change of 4.1% among films, against a bar of 3.5% and 19% for predicting no change", "least_change_taken_as_resolved": "7%"}, "dielectric constant κ": {"bar": "missed, with an error in a change of 37% (45% among films), against a bar of 15% and 90% for predicting no change", "least_change_taken_as_resolved": "57%"}, "mean bond length": {"bar": "missed, with an error in a change of 2.7% among films, against a bar of 2% and 22% for predicting no change", "least_change_taken_as_resolved": "4%"}, "mean coordination number": {"bar": "missed, with an error in a change of 13% (15% among films), against a bar of 10% and 69% for predicting no change", "least_change_taken_as_resolved": "17%"}}}, "density_g_per_cm3": {"mean": 5.257, "standard_error": 0.055, "cells": 6}, "youngs_modulus_gpa": {"mean": 92.807, "standard_error": 4.397, "cells": 6}, "refractive_index": {"mean": 1.972, "standard_error": 0.015, "cells": 4}, "static_dielectric_constant": {"mean": 12.774, "standard_error": 0.519, "cells": 4}, "mean_coordination": {"mean": 4.28, "standard_error": 0.032, "cells": 6}, "mean_bond_length_angstrom": {"mean": 1.928, "standard_error": 0.005, "cells": 6}, "formation_energy_ev_per_atom": {"mean": -1.786, "standard_error": 0.005, "cells": 6}, "reuss_lower_bound_on_youngs_modulus_gpa": 76.464, "neighbours": {"Ga": {"O": {"number": 4.364, "median_distance_angstrom": 1.875}}, "O": {"Ga": {"number": 1.689, "median_distance_angstrom": 1.875}, "Zn": {"number": 1.762, "median_distance_angstrom": 1.979}}, "Zn": {"O": {"number": 4.203, "median_distance_angstrom": 1.979}}}, "notes_on_the_results": {"remarks": ["HSE06's highest filled and lowest empty levels at Γ, which may be a defect's, lie 3.02, 3.07, 3.15, 2.93 eV apart in the cells. It puts the six levels on each side of the gap 1.31 eV further apart, on average, than r²SCAN does.", "No Tauc gap is given, since the fitted line ends below the cells' lowest transitions.", "The cells' own indices are 1.971, 1.947, 1.956, 2.013, and those cells' mean density is 5.266 g/cm³."]}, "run_times": ["r²SCAN response to a field in our DFT code, 4 runs (101 to 103 atoms): 26 to 33 s each on one H100."]}